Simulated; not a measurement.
{"material": "A free film of tetragonal (P4₂/nmc) HfO2 with (100) faces, 6 layers of cations thick, at its crystal's own lattice, bare", "series": ["A free film of tetragonal (P4₂/nmc) HfO2 with (100) faces, at its crystal's own lattice, bare. What changes is the thickness.", "A free film of HfO2 with faces that come from the fluorite cube's {110}, 6 layers of cations thick, at its crystal's own lattice, bare. What changes is the phase and its face.", "A free film of a compound in the phase tetragonal (P4₂/nmc) with (100) faces, 6 layers of cations thick, at its crystal's own lattice, bare. What changes is the compound."], "method": "Plane-wave PAW DFT in VASP 6.6.1, with static nuclei and a 600 eV cutoff, on a neutral periodic film of Hf12O24 with 14 Å of vacuum and a dipole correction. It was cut from the crystal's r²SCAN+rVV10 structure (indexed on a cell of 3.565, 3.565 and 5.157 Å at 90.0°, 90.0° and 90.0°), with a face of 5.157 × 7.131 Å at 90.0°. Energies are on a 2×1 k-mesh that is shifted off Γ. Levels are on a 2×2 one with Γ, which can miss a band's edge, and so are HSE06's energies, as differences from r²SCAN+rVV10's. One-shot HSE06 is HSE06's energy and levels on r²SCAN+rVV10's orbitals, without self-consistency. There is no vibrational energy, substrate or electrode. The learned potential PET-MAD, with an electrostatic term of ours, relaxed 209 arrangements of a face on 1 cut between the layers of cations, with the inside held, and then 23 whole films. It also relaxed 14 starts made from the forms that like films take at another thickness or strain, in a smaller cell or in a like compound. With steps from PET-MAD, r²SCAN+rVV10 relaxed 8 structures, and this is the lowest. The others ended +0.00, +0.00, +0.00, +0.00, +0.00, +0.00 and +0.00 eV from it. One that only DFT keeps may have little or no barrier against leaving its phase. No larger cell was searched, and no other phase unless this film or a like one fell into it. Every atom was free, with no symmetry. The other functionals' values are single points on that structure and on its crystal's. By our own marks, a film keeps its phase if at most a twentieth of its middle layers' bonds break, as few are new, and as vectors they lie within 0.3 Å of the crystal's on average, and keep 40% of the differences between their lengths. A bond that moves by over 1.2 Å counts as broken.", "known_errors": ["r²SCAN+rVV10's bare surface energies, as means over Wulff shapes, against 17 measured on oxides, nearly all by calorimetry on powders: 28% off on average (our mark is 25%), and 7 are too large in size; the changes between them are 79% off (mark 50%), and 37 of 49 go the right way. This missed our marks. The measurements disagree too: monoclinic ZrO2 has 3.45 J/m² by its heat of solution (Radha et al., 2009), and 1.93 by that of adsorbing water (Drazin and Castro, 2015).", "r²SCAN+rVV10's shifts of the outer atoms, against 18 from diffraction on TiO2, Al2O3, MgO and ZnO: 64% off on average (our mark is 40%), and 12 are too large in size; 16 of 18 have the right sign. This missed our marks.", "The crystals' ionisation energies in HSE06, one-shot or self-consistent, against 9 from photoemission on oxides and GaN: 7% off on average (our mark is 10%), and 3 are too large in size; the changes between them are 71% off (mark 50%), and 24 of 27 go the right way. This missed our marks.", "A search with twice the effort, from another seed, found a lower form, by over 0.02 J/m², in 0 of 40 bare films that keep their phase. The largest gain was 0.00 J/m², or 0% of their mean surface energy.", "The records give the forms so found, but a film with no such start may have missed as much.", "In PBEsol, Quantum ESPRESSO's energies for each area differ from VASP's by 1.1% on average, in 82 of our bare films.", "On average over the 348 of our bare HfO2 films that had both, one-shot HSE06 differs from self-consistent HSE06 by 0.3% in the energy for each area, +0.05 eV (+0.6%) in the ionisation energy and +0.13 eV (+2.5%) in the gap.", "Another code, our DFT code, with its own PAW files, puts the polar, antipolar and tetragonal crystals' r²SCAN+rVV10 energies over the monoclinic's within 2.1 meV per cation of VASP's, and within 3.5%."], "doubts": ["Some of these results are doubtful; see the notes after them."], "thickness_at_the_crystal's_density_nm": 1.07, "r²SCAN+rVV10_phase": "Of the 64 bonds that its middle has as cut, it has broken 8, and it has made 0 new. As vectors they lie 0.45 Å from the crystal's, and have 127% of the differences between their lengths. The coordination there is 6.4. So it has left its phase, as it was cut. Of the compound's crystals that we calculated, each turned and strained to fit, the nearest to its middle is tetragonal (P4₂/nmc), with the atoms a root-mean-square 0.25 Å off, and the next is cubic P-43m (the rhombohedral R3m phase before any strain), at 0.31 Å. That is no close fit.", "energies": {"about": "The film's energy over that of its crystal, for the area of its two faces, so it's their mean.", "excess_energy_J_per_m2": {"r²SCAN+rVV10": 1.599, "r²SCAN": 1.318, "PBEsol": 1.203, "LDA": 1.451, "one-shot HSE06": 1.158, "HSE06": 1.151, "spread_as_percent_of_the_main_value": 28}, "the_compound's_usual_phase": "monoclinic (P2₁/c)", "the_film's_energy_over_that_phase's_crystal_meV_per_cation": {"r²SCAN+rVV10": 739.6, "r²SCAN": 651.7, "PBEsol": 594.8, "LDA": 669.4, "one-shot HSE06": 598.5, "HSE06": 595.2}, "its_own_crystal's_part_of_that_meV_per_cation": {"r²SCAN+rVV10": 127.8, "r²SCAN": 147.5, "PBEsol": 134.8, "LDA": 114.6, "one-shot HSE06": 155.5, "HSE06": 154.7}}, "r²SCAN+rVV10_stress": {"about": "The film's stress beyond its crystal's, as the mean of its two faces. It's positive where a face would shrink, and x is along the cell's first axis.", "excess_stress_N_per_m": {"xx": -5.99, "yy": 9.43, "xy": -0.03}}, "levels_eV": {"the_top's_vacuum_over_the_bottom's": {"r²SCAN+rVV10": 0.0, "r²SCAN": 0.0, "PBEsol": 0.0, "LDA": 0.0, "HSE06": 0.0}, "about_the_edges": "Against the vacuum beside each face. The film's own edges are its last filled and first empty levels, wherever in the film they lie.", "the_film's_own_edges": {"r²SCAN+rVV10": {"top": {"ionisation_energy": 5.98, "electron_affinity": 1.72}, "bottom": {"ionisation_energy": 5.98, "electron_affinity": 1.72}, "gap": 4.25}, "one-shot HSE06": {"top": {"ionisation_energy": 6.74, "electron_affinity": 1.3}, "bottom": {"ionisation_energy": 6.74, "electron_affinity": 1.3}, "gap": 5.44}, "HSE06": {"top": {"ionisation_energy": 6.68, "electron_affinity": 1.36}, "bottom": {"ionisation_energy": 6.68, "electron_affinity": 1.36}, "gap": 5.32}}}, "r²SCAN+rVV10_structure": {"about": "Coordinations are Hoppe's effective ones, with their weighted bond lengths. An anion's charge is Bader's, with its hydrogens'. A face's anions are those down to 1.2 Å under its outer layer of cations.", "space_group_within_0.05_A": "P2_1/m", "its_cut_leaves_two_like_faces": true, "the_crystal": {"coordination": 6.8, "bond_A": 2.143, "bader_charge_e": 2.67, "anions": ["8 O on 4 cations at 2.21 Å, -1.34 e"]}, "layers_of_cations_from_the_top": {"coordination": [5.6, 6.5, 6.4, 6.4, 6.5, 5.6], "bond_A": [2.101, 2.124, 2.11, 2.11, 2.124, 2.101], "bader_charge_e": [2.6, 2.63, 2.64, 2.64, 2.63, 2.6]}, "spacings_between_them_A": [1.149, 2.499, 1.256, 2.499, 1.149], "their_changes_from_the_crystal's_percent": [-35.5, 40.2, -29.6, 40.2, -35.5], "each_face's_anions_and_any_foreign_ones_inside": {"top": ["4 O on 3 cations at 2.14 Å, -1.31 e"], "bottom": ["4 O on 3 cations at 2.14 Å, -1.31 e"]}, "cell_A": [[5.157, 0.0, 0.0], [0.0, 7.131, 0.0], [0.0, 0.0, 23.3]], "fractional_positions": {"O": "0.3924 0.0001 0.7003; 0.3924 0.5001 0.7003; 0.9245 0.0000 0.6977; 0.9245 0.5000 0.6977; 0.4453 0.7500 0.6225; 0.4453 0.2500 0.6225; 0.9271 0.7500 0.6165; 0.9271 0.2500 0.6165; 0.7287 0.5000 0.5425; 0.7287 0.0000 0.5425; 0.2100 0.5000 0.5370; 0.2100 0.0000 0.5370; 0.2905 0.2500 0.4630; 0.2905 0.7500 0.4630; 0.7718 0.2499 0.4575; 0.7718 0.7499 0.4575; 0.5734 0.0000 0.3835; 0.5734 0.5000 0.3835; 0.0552 0.9999 0.3775; 0.0552 0.4999 0.3775; 0.5760 0.7499 0.3023; 0.5760 0.2499 0.3023; 0.1081 0.7499 0.2997; 0.1081 0.2499 0.2997", "Hf": "0.1721 0.7500 0.6835; 0.1721 0.2500 0.6835; 0.6609 0.0000 0.6342; 0.6609 0.5000 0.6342; 0.0096 0.2500 0.5269; 0.0096 0.7500 0.5269; 0.4910 0.5000 0.4731; 0.4910 0.0000 0.4731; 0.8396 0.7499 0.3658; 0.8396 0.2499 0.3658; 0.3284 0.9999 0.3165; 0.3284 0.4999 0.3165"}}, "notes_on_the_results": {"doubts": ["This film has left the phase that it was cut from, so its values are those of what it became, and its energy for each area isn't that phase's surface energy. "]}, "run_times": ["a crystal's r²SCAN+rVV10 relaxation in VASP, with steps from PET-MAD, 6 runs (12 atoms): 264 to 519 s each on 8 vCPUs (AMD EPYC).", "a search of the faces with the learned potential PET-MAD, 2 runs (36 atoms): 195 to 237 s each on 16 vCPUs (Intel Xeon).", "a film's r²SCAN+rVV10 relaxation in VASP, with steps from PET-MAD, 12 runs (36 atoms): 334 to 2,332 s each on 16 vCPUs (AMD EPYC, Intel Xeon).", "relaxations with the learned potential PET-MAD, 3 runs (36 atoms): 36 to 73 s each on 8 vCPUs (AMD EPYC, Intel Xeon).", "a film's single points in VASP, in r²SCAN+rVV10, r²SCAN, PBEsol and the LDA, with Bader's charges by critic2 (36 atoms): 396 s on 16 vCPUs (AMD EPYC).", "a film's one-shot HSE06 single point in VASP, after one in r²SCAN+rVV10 (36 atoms): 353 s on 16 vCPUs (AMD EPYC).", "a film's HSE06 single point in VASP, after one in r²SCAN+rVV10 (36 atoms): 2,559 s on 32 vCPUs (AMD EPYC).", "a crystal's single points in VASP, in r²SCAN+rVV10, r²SCAN, PBEsol and the LDA, with Bader's charges by critic2, 2 runs (12 atoms): 150 to 288 s each on 8 vCPUs (AMD EPYC).", "a crystal's one-shot HSE06 single point in VASP, after one in r²SCAN+rVV10, 3 runs (12 atoms): 135 to 212 s each on 8 vCPUs (AMD EPYC).", "a crystal's HSE06 single point in VASP, after one in r²SCAN+rVV10, 3 runs (12 atoms): 583 to 969 s each on 32 vCPUs (AMD EPYC).", "a crystal's r²SCAN+rVV10 relaxation in VASP, with steps from PET-MAD, 3 runs (12 to 24 atoms): 415 to 482 s each on 16 vCPUs (AMD EPYC).", "a crystal's single points in VASP, in r²SCAN+rVV10, r²SCAN, PBEsol and the LDA, with Bader's charges by critic2 (12 atoms): 176 s on 16 vCPUs (AMD EPYC)."]}